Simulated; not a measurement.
{"formula": "NiPt12Ga3", "space_group": "P4/mmm", "property": "magnetic ground state among collinear orders", "method": {"name": "r²SCAN", "program": "dft", "known_error": "On metals of V to Ni other than oxides and halides in our tests, it told rightly whether a magnet has a net moment or is an antiferromagnet in 82 of 96, made strong magnets' net moments 14% too large on average, and gave moments to 13 of 22 that have no magnetic order. Its competing phases and elements may have used any of our builds. Put on one zero, their energies agreed within 0.13 meV per atom in nine of ten, but about one magnetic run in fifty ended in another state."}, "notes": ["The moments are spins alone, and a site's is that within a sphere whose radius is about 0.4 of its atom's shortest bond.", "The values with spin–orbit coupling rest on a further run, with no atom moved and the spins started along c. All the others leave it out.", "Plain r²SCAN's moments in the antiferromagnetic metals that we tested were about right where the measured ones are large, but 1 to 2 μB too high where those are about 2 μB or less. Plain r²SCAN also gives moments, small or large, to many metals that have no magnetic order."], "caution": "Some of these results are doubtful; see the notes after them.", "structure": {"cell": {"a": 3.903, "c": 15.539}, "sites": [["Ni", "1a", 0, 0, 0], ["Pt", "1c", 0.5, 0.5, 0], ["Pt", "1d", 0.5, 0.5, 0.5], ["Pt", "2h", 0.5, 0.5, 0.248], ["Pt", "4i", 0, 0.5, 0.1223], ["Pt", "4i", 0, 0.5, 0.3739], ["Ga", "1b", 0, 0, 0.5], ["Ga", "2g", 0, 0, 0.2494]], "relaxed_in": "r²SCAN", "starting_structure": "a calculated one from the Alexandria database"}, "values": {"magnetic_order": "antiferromagnetic", "kind_of_order_is_decided_in_this_method": true, "net_moment_μB_per_formula_unit": 0.0, "site_moments_μB": {"Ni": [1.14, -1.14]}, "with_spin_orbit": {"sizes_of_spin_moments_μB": {"Ni": 1.11}}, "without_it_on_the_same_k_points": {"sizes_of_spin_moments_μB": {"Ni": 1.16}}, "list_of_orders": [{"order": "the ground state's order (spins opposed in all of the Ni–Ni pairs at 3.90 Å and none at 15.57 Å)", "energy_meV_per_magnetic_atom": -39}, {"order": "spins opposed in all of the Ni–Ni pairs at 3.90 Å and all at 15.57 Å", "energy_meV_per_magnetic_atom": -36}, {"order": "spins opposed in half of the Ni–Ni pairs at 3.90 Å and all at 15.57 Å", "energy_meV_per_magnetic_atom": -34}, {"order": "spins opposed in half of the Ni–Ni pairs at 3.90 Å and none at 15.57 Å", "energy_meV_per_magnetic_atom": -33}, {"order": "parallel spins", "energy_meV_per_magnetic_atom": 0}]}, "ground_state": {"method": "r²SCAN", "program": "dft", "energy_above_hull_meV_per_atom": 36}, "notes_on_the_results": {"notes": ["By their coarse meshes of k-points, the list's energies can be several meV off.", "Spins are opposed in all of the Ni–Ni pairs at 3.90 Å and in none at 5.52 Å. The spins form alternating (110) layers, 2.8 Å apart.", "This is the lowest state found from seven collinear starts. The list's distances and energies, per Ni, are from rougher runs with fewer k-points, on the structure relaxed from parallel spins. With the two compared states relaxed and with the full k-points, this state lies 35 meV per Ni below parallel spins. The list leaves out further states, from +4.2 up."]}}